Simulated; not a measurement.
{"title": "Ligand's substitution by a radical, on α-cristobalite SiO₂(101) with 4.9 single silanols per nm²: first SiHCl₃ binds at O–H and loses Cl as HCl; and in this step the radical OH replaces the grafted group's H, which leaves as a radical", "sort": "ligand's substitution by a radical", "process": "Steps of this sort occur in a plasma's half-cycle of atomic layer deposition. These molecules and this surface are one of many combinations that were calculated for comparison, and need not be a working process.", "equation": "O–SiHCl₂* + OH → O–SiCl₂(OH)* + H", "notation": "A star marks what is bound to the surface. The atoms before a grafted atom count the surface's hydrogens that its ligands have taken, and it may be bonded to more.", "surface": "α-cristobalite SiO₂(101) with 4.9 single silanols per nm², carrying the product of O–H* + SiHCl₃ → O–SiHCl₂* + HCl. Its Si atom is bonded to one O of the face's own", "molecules": ["SiHCl₃, trichlorosilane (TCS)", "OH, hydroxyl radical"], "series": [{"series": "on α-cristobalite SiO₂(101) with 4.9 single silanols per nm²: first a precursor of Si binds at O–H and loses Cl as HCl; and in this step the radical OH replaces the grafted group's H, which leaves as a radical", "what_changes": "the rest of the precursor", "here": "SiHCl₃"}, {"series": "on α-cristobalite SiO₂(101) with 4.9 single silanols per nm²: first SiHCl₃ binds at O–H and loses Cl as HCl; and in this step the radical OH replaces the grafted group's L, which leaves as a radical", "what_changes": "which ligand L reacts", "here": "H"}, {"series": "on α-cristobalite SiO₂(101) with 4.9 single silanols per nm²: first SiHCl₃ binds at O–H and loses Cl as HCl; and in this step the radical R replaces the grafted group's H, which leaves as a radical", "what_changes": "the radical R", "here": "OH"}], "method": {"slab": "The slab was cut from the bulk crystal, with two sheets of tetrahedra. Its lowest layers are held at the bulk's places, and their cut bonds are capped with H. Its top was annealed with the learned potential PET-MAD-S 1.6, and r²SCAN+rVV10 then chose among several forms. The cell has r²SCAN+rVV10's own lattice constants. For this record DFT relaxed all but the 40 held atoms of the slab's 115 (Si₃₃H₁₆O₆₄Cl₂), in a periodic cell of 12.86 by 12.86 Å at 99° (1.63 nm²) that is 25 Å high. Any DFT that went into making the slab beforehand, as for its lattice constants, was done in our DFT code, another plane-wave PAW code.", "dft": "Plane-wave PAW DFT in VASP 6.6.1, with a cutoff of 500 eV, the Γ point alone, Gaussian smearing of 0.01 eV and a dipole correction. Each gas is one molecule in a box, at the same cutoff. The PAW datasets are VASP's Cl_h, H_GW, O_GW_new and Si, whose projectors are applied in real space on slabs. Structures were converged on r²SCAN+rVV10's own forces, to 0.03 eV/Å unless a doubt says otherwise, by our optimiser, in which a learned potential only chooses the next point. Each energy is then a single point from a fresh start, with its total moment held at a whole number. Where a closed shell on a slab had orbitals that polarise easily, or a narrow gap, a start with opposed moments was tried too, and a triplet if that won, if the gap was narrow or, in r²SCAN+rVV10, if one atom had filled and empty levels close together. A molecule with a small gap was tried at other total moments. Other methods began from r²SCAN+rVV10's moments, and on a slab kept an open shell's total. The lowest state is given, and that search can miss a lower one. The values in HSE06-D3(BJ), rev-vdW-DF2 and RPBE are such single points on r²SCAN+rVV10's structures, and not those methods' own minima or saddles. RPBE has no dispersion term, so can put a state that dispersion binds, as it does a large adsorbed molecule, far too high. Short launches in RPBE start each run, seed its spins, and print the charges of r²SCAN+rVV10's orbitals, which they then hold still. Their energies and forces, of which VASP can warn, aren't used.", "search": "Paths were searched with the potential PET-MAD (PET-MAD-S 1.6, learned from r²SCAN without spin), with D3(BJ) added. From 1 choice of reacting atoms it relaxed 160 poses with the bonds half made, tried to climb from 32 of them to saddles, and drove the bonds from 52 other starts, and found 1 path. One of the lowest paths was then tried in DFT. A path, or another reaction altogether, may exist.", "zero_point_terms": "They are harmonic, from the vibrations of 7 atoms at and around the reacting bonds, with all the others held. Each is for r²SCAN+rVV10's own states, and needn't suit a method whose value is between others. DFT's are from central differences of 0.03 Å, which soften the turning of an X–H, so that a free H₂'s or HF's reads up to about 200i cm⁻¹. "}, "known_errors": ["This sort of step hasn't been checked against measurements. Where 17 of our saddles' energies from the gas were set against experiments, mostly for small molecules on silicon and metals, r²SCAN+rVV10 was off by 0.38 eV on average (70% of their mean size), and too low in 16. On the same structures the error was 0.30 eV (55%) in rev-vdW-DF2, 0.28 eV (51%) in RPBE. These checks, and any counts of repeated searches, are from calculations in our DFT code, another code. On our DFT code's structures for 81 cases, VASP's barriers and energies differed from that code's by a mean 0.016 eV in r²SCAN+rVV10 (1.4% of their mean size), by 0.009 eV or less in HSE06-D3(BJ) and RPBE (under 1%), and by 0.031 eV in rev-vdW-DF2 (3%). In the 38 quickest of 64 cases that were repeated whole, r²SCAN+rVV10's values differed by a median 0.013 eV (1%). But three of those searches ended with another path or site, and had values up to fourfold, or 1.5 eV, apart.", "In 97 random steps of this kind, searched with one potential, a second search with twice the tries found a path more than 0.1 eV lower, or one with no barrier, in 16, where barriers averaged 0.9 eV. Three slower ones hadn't ended, and neither search can find a mechanism that wasn't among its routes.", "In our DFT code, a finer k-mesh moved barriers and reaction energies by under 0.01 eV on average (under 1%), and by 0.17 eV at most.", "Energies are electronic ones, extrapolated to no smearing, with no zero-point, thermal or entropy terms and no spin–orbit coupling. They hold for this slab and coverage, and the slab's size wasn't varied for this case."], "doubts": ["Some of these results are doubtful; see the notes after them."], "reacting_bonds": {"where_the_product's_search_began": "at the grafted Si", "bonds_to_form": ["Si112–O116"], "bonds_to_break": ["Si112–H113"]}, "outcome": "No path for this step was found, so the barrier is unknown. One search ended thus: “What was to leave only moved into another bond.” The product is the lowest that a separate search with the potential found, relaxed by DFT.", "values": [{"quantity": "barrier", "definition": "No path was found.", "eV": null}, {"quantity": "reaction energy", "definition": "The energy of the products apart less that of the reactants apart. It's negative where the step releases energy.", "eV": {"r²SCAN+rVV10": -1.93, "HSE06-D3(BJ)": -1.9, "rev-vdW-DF2": -1.87, "RPBE": -1.57}, "agreement": "The slab's 3 methods with dispersion agree on the sign, and span 0.06 eV, or 3% of r²SCAN+rVV10's value. RPBE, without dispersion, has the same sign as r²SCAN+rVV10.", "zero_point_term_to_add_eV": {"r²SCAN+rVV10": -0.06}}], "notes": ["HSE06-D3(BJ)'s exact exchange is on VASP's coarser grid (PRECFOCK = Fast). "], "states": {"about": "All of these are r²SCAN+rVV10's, unless a key names another method. An atom's number is its place in the cell, and a bonded neighbour is any atom within about 1.3 times the sum of the covalent radii, which at a saddle can be a mere contact. Stiff vibrations are the harmonic ones above 1300 cm⁻¹, of the atoms around the reacting bonds alone. An atom's moment is that within its Voronoi cell. A slab's gap and edges are those of the whole thin slab at its k-points, surface states and underside included, so they aren't the material's own. Where a molecule has no bound empty level, its LUMO is a state of its box. The dipole is the whole cell's, and is positive where its positive end is on top. Bader's charges are from VASP's smooth valence density, in basins that critic2 found, and in tests lay up to 0.23 e from those of our DFT code (about 6% of Si's, and 10% of H's). ", "in_order": [{"state": "the surface before the step", "is": "a minimum", "lengths_Å": {"Si112–H113": 1.46}, "stiff_vibrations_per_cm": [2312], "bonded_neighbours_Å": {"Si112": "H113 1.46, O105 1.60, Cl115 2.04, Cl114 2.05", "H113": "Si112 1.46"}, "bader_charges_e": {"Si112": 2.92, "H113": -0.61}, "gap_eV": {"r²SCAN+rVV10": 6.71, "HSE06-D3(BJ)": 7.79}, "band_edges_from_the_vacuum_eV": {"r²SCAN+rVV10": {"highest_filled": -8.08, "lowest_empty": -1.37}, "HSE06-D3(BJ)": {"highest_filled": -9.0, "lowest_empty": -1.21}}, "dipole_e_Å": 0.06}, {"state": "the arriving gas", "is": "a molecule of HO", "stiff_vibrations_per_cm": [3693], "bonded_neighbours_Å": {"O116": "H117 0.97"}, "bader_charges_e": {"O116": -0.61}, "moments_muB": {"molecule": 1.0, "O116": 0.95}, "homo_lumo_gap_eV": {"r²SCAN+rVV10": 2.33, "HSE06-D3(BJ)": 4.09}}, {"state": "the surface after the step", "is": "a minimum", "lengths_Å": {"Si112–O116": 1.62}, "stiff_vibrations_per_cm": [3494], "bonded_neighbours_Å": {"Si112": "O105 1.60, O116 1.62, Cl114 2.02, Cl115 2.03", "O116": "H117 0.98, Si112 1.62"}, "bader_charges_e": {"Si112": 3.09, "O116": -1.48}, "gap_eV": {"r²SCAN+rVV10": 6.67, "HSE06-D3(BJ)": 7.7}, "band_edges_from_the_vacuum_eV": {"r²SCAN+rVV10": {"highest_filled": -8.36, "lowest_empty": -1.69}, "HSE06-D3(BJ)": {"highest_filled": -9.22, "lowest_empty": -1.51}}, "dipole_e_Å": -0.21}, {"state": "the leaving gas", "is": "an atom of H", "bonded_neighbours_Å": {"H113": "none"}, "bader_charges_e": {"H113": 0.0}, "moments_muB": {"molecule": 1.0, "H113": 1.0}}]}, "structures": {"about": "Positions in Å of the reacting groups and the atoms that hold them, with the vacuum along +z. The slab is periodic in its plane, so two bonded atoms may be printed a cell apart. The minima and saddles are r²SCAN+rVV10's.", "the surface before the step": "O105 4.92 11.62 14.21; Si112 4.46 11.71 15.74; H113 5.61 11.67 16.65; Cl114 3.44 13.46 16.06; Cl115 3.24 10.14 16.19", "the surface after the step": "O105 5.00 11.66 14.22; Si112 4.36 11.06 15.56; Cl114 5.88 10.42 16.73; Cl115 3.28 12.50 16.50; O116 3.32 9.85 15.26; H117 3.73 9.09 14.80"}, "notes_on_the_results": {"doubts": ["One of the potential's lowest adsorbed complexes reacted as DFT relaxed it, by this step or another, so there may be a way with no barrier, or a deeper well before the saddle."]}, "run_times": ["search for the lowest product with the learned potential PET-MAD and D3(BJ), 2 runs (117 atoms): 518 to 632 s each on 16 vCPUs (AMD EPYC).", "first guesses at the step's saddles with the learned potential PET-MAD and D3(BJ) (117 atoms): 794 s on 16 vCPUs (AMD EPYC).", "relaxations with a learned potential, and not DFT (115 atoms): 37 s on one shared H100.", "checks of the proposed structures with the learned potential PET-MAD and D3(BJ) (117 atoms): 44 s on 8 vCPUs (AMD EPYC).", "r²SCAN+rVV10 relaxation in VASP, with the learned potential PET-MAD choosing the steps, 16 runs (112 to 117 atoms): 290 to 12,416 s each on 32 vCPUs (AMD EPYC, Intel Xeon).", "r²SCAN+rVV10 single point in VASP, after a rough start in RPBE, 20 runs (112 to 117 atoms): 206 to 1,045 s each on 32 vCPUs (AMD EPYC, Intel Xeon).", "r²SCAN+rVV10 relaxation of a molecule in VASP, with the learned potential PET-MAD choosing the steps, 3 runs (1 to 5 atoms): 104 to 1,090 s each on 8 vCPUs (AMD EPYC).", "r²SCAN+rVV10 single point of a molecule in VASP, after a rough start in RPBE, 3 runs (1 to 5 atoms): 113 to 185 s each on 8 vCPUs (AMD EPYC, Intel Xeon).", "search for the step's paths with the learned potential PET-MAD and D3(BJ) (117 atoms): 5,333 s on 16 vCPUs (AMD EPYC).", "r²SCAN+rVV10 search for saddles and their ends in VASP, with the learned potential PET-MAD choosing the steps, 2 runs (117 atoms): 33,322 to 40,091 s each on 32 vCPUs (Intel Xeon).", "rev-vdW-DF2 single point of a molecule in VASP, after a rough start in RPBE, 2 runs (1 to 2 atoms): 63 to 171 s each on 8 vCPUs (AMD EPYC, Intel Xeon).", "RPBE single point of a molecule in VASP, after a rough start in RPBE, 2 runs (1 to 2 atoms): 33 to 95 s each on 8 vCPUs (AMD EPYC, Intel Xeon).", "HSE06-D3(BJ) single point of a molecule in VASP, after a rough start in RPBE, 2 runs (1 to 2 atoms): 40 to 84 s each on 8 vCPUs (AMD EPYC, Intel Xeon).", "rev-vdW-DF2 single point in VASP, after a rough start in RPBE, 10 runs (115 to 117 atoms): 182 to 463 s each on 16 vCPUs (AMD EPYC, Intel Xeon).", "RPBE single point in VASP, after a rough start in RPBE, 10 runs (115 to 117 atoms): 199 to 604 s each on 16 vCPUs (AMD EPYC, Intel Xeon).", "HSE06-D3(BJ) single point in VASP, after a rough start in RPBE, 10 runs (115 to 117 atoms): 267 to 3,741 s each on 32 vCPUs (AMD EPYC, Intel Xeon).", "r²SCAN+rVV10 force constants by finite differences in VASP, 9 runs (115 to 117 atoms): 2,472 to 11,996 s each on 32 vCPUs (AMD EPYC, Intel Xeon).", "r²SCAN+rVV10 force constants by finite differences in VASP, 2 runs (1 to 2 atoms): 332 to 963 s each on 8 vCPUs (AMD EPYC, Intel Xeon)."]}